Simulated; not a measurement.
{"formula": "LaFe2SiB", "space_group": "I4mm", "property": "magnetic ground state among collinear orders", "method": {"name": "r²SCAN", "program": "dft", "known_error": "On metals of V to Ni other than oxides and halides in our tests, it told rightly whether a magnet has a net moment or is an antiferromagnet in 82 of 96, made strong magnets' net moments 14% too large on average, and gave moments to 13 of 22 that have no magnetic order. Its competing phases and elements may have used any of our builds. Put on one zero, their energies agreed within 0.13 meV per atom in nine of ten, but about one magnetic run in fifty ended in another state."}, "notes": ["The moments are spins alone, and a site's is that within a sphere whose radius is about 0.4 of its atom's shortest bond.", "r²SCAN puts the magnetic metals Cr, Fe and Co too low in energy beside many of their compounds, so one that has been made can seem unstable, most of all where that element is among its competing phases.", "Plain r²SCAN's moments in the antiferromagnetic metals that we tested were about right where the measured ones are large, but 1 to 2 μB too high where those are about 2 μB or less. Plain r²SCAN also gives moments, small or large, to many metals that have no magnetic order."], "caution": "Some of these results are doubtful; see the notes after them.", "structure": {"cell": {"a": 3.664, "c": 11.565}, "sites": [["La", "2a", 0, 0, 0], ["Fe", "4b", 0, 0.5, 0.2277], ["Si", "2a", 0, 0, 0.3513], ["B", "2a", 0, 0, 0.652]], "relaxed_in": "r²SCAN", "starting_structure": "a calculated one from the Open Quantum Materials Database"}, "values": {"magnetic_order": "antiferromagnetic", "kind_of_order_is_decided_in_this_method": false, "net_moment_μB_per_formula_unit": 0.0, "site_moments_μB": {"La": [0.1, -0.1], "Fe": [1.75, -1.75], "Si": [0.07, -0.07], "B": [0.18, -0.18]}, "list_of_orders": [{"order": "the ground state's order (spins opposed in none of the Fe–Fe pairs at 2.59 Å and 1/5 at 5.79 Å)", "energy_meV_per_magnetic_atom": -2.8}, {"order": "spins opposed in none of the Fe–Fe pairs at 2.59 Å and 1/10 at 5.79 Å", "energy_meV_per_magnetic_atom": -1.4}, {"order": "parallel spins", "energy_meV_per_magnetic_atom": 0}, {"order": "spins opposed in half of the Fe–Fe pairs at 2.59 Å and half at 5.79 Å", "energy_meV_per_magnetic_atom": 57}, {"order": "spins opposed in all of the Fe–Fe pairs at 2.59 Å and 4/5 at 5.79 Å", "energy_meV_per_magnetic_atom": 115}]}, "ground_state": {"method": "r²SCAN", "program": "dft", "energy_above_hull_meV_per_atom": 168}, "notes_on_the_results": {"notes": ["By their coarse meshes of k-points, the list's energies can be several meV off.", "The magnetic order is undecided, since the lowest states are too close to rank with confidence. One of them has a net moment of 3.5 μB per formula unit, and the values are for another. Spins are parallel out to 5.18 Å, and opposed in 1/5 of the Fe–Fe pairs at 5.79 Å and in all at 6.34 Å. The spins form alternating (001) layers, 5.8 Å apart.", "This is the lowest state found from 21 collinear starts. The list's distances and energies, per Fe, are from rougher runs with fewer k-points, on the structure relaxed from parallel spins. With the two compared states relaxed and with the full k-points, this state lies 3.7 meV per Fe below parallel spins. The list leaves out further states, from +96 up."]}}